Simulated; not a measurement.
{"subject": "Segregation of H as an interstitial to the Σ11 (113)[1-10] symmetric tilt boundary of Al3Sc (L12)", "series": ["Guests as interstitials at the Σ11 (113)[1-10] symmetric tilt boundary of Al3Sc (L12), in which the guest changes", "H as an interstitial at the grain boundaries of Al3Sc (L12), in which the boundary changes"], "method": "Plane-wave PAW r²SCAN, at a cutoff of 510 eV, with no spin–orbit coupling, zero-point energy or entropy. The periodic cell has 176 sites and one guest for every 1.11 nm² of the boundary, 10.0 Å from its images. Its size is fixed, and its second boundary, whose atoms are held, is 13.8 Å away. The learned potential PET-MAD proposed forms at the boundary from 66 starts. r²SCAN relaxed 6 of those forms, mostly the likeliest to be lowest. The perfect crystal, in a cell of 108 sites, was searched likewise. Throughout, the perfect crystal included, the guest is an added atom. It may prefer another sort of site, which isn't compared here. A guest beside a vacancy wasn't tried, and a large one may lie lower there. Relaxations ran to 0.015 eV/Å, looser than the program's default, on 4 k-points with a Gaussian smearing of 0.25 eV. Each energy is a single point on 18 k-points, at a smearing of 0.15 eV, with a search for lower electronic states, extrapolated to no smearing. In those the program solves a few k-points and interpolates to the rest, which isn't its default, and the search's trials take a coarser mesh. The other cells' meshes are about as dense. The other methods are such single points on r²SCAN's lowest structures, scaled to their own volume of Al3Sc: PBEsol (480 eV, lengths × 0.9961) and RPBE (480 eV, lengths × 1.0128). Neighbours are an element's atoms up to 1.25 times as far as its nearest. A segregation energy is a form's energy less that of the guest's lowest form in the perfect crystal, so a negative one means that the boundary binds it. Whether the guest would dissolve or precipitate isn't tested.", "known_errors": "In our tests on 6 cases in conducting compounds, twice the area moved the lowest segregation energy by 0.03 eV on average (3% of the mean size, and at most 0.05 eV), and the change in the work of separation by 0.02 eV on average (2% of the mean size, and at most 0.03 eV). Harder searches on other potentials found a form over 0.05 eV lower, in the bulk or at the boundary, in 1 of 20 random cases, and on the faces in 1 of 20. The wider cells were of NiAl, RuAl and TiN, the searches were in those, ZrN and TaN, and neither had a silicide or an antisite. An added guest in a conducting compound has many forms. ", "lab_check": "Too few measurements could be compared to pass or fail our segregation energies in conducting compounds. Against the only one, a loosely measured free energy in NiAl, r²SCAN bound the guest too strongly, by 438% of the measured size.", "clean_boundary": {"method": "r²SCAN", "crystal": "L12", "sigma": 11, "disorientation_deg": 50.48, "energy_J_m2": 0.538, "excess_volume_A": 0.29, "work_of_separation_J_m2": 2.57, "roomiest_hole_radius_A": 2.23, "roomiest_hole_radius_in_the_bulk_A": 2.04, "repeat_in_coincidence_cells": 1, "found_by": "A search of 1,468 trials on interatomic potentials, ranked by the learned PET-MAD, varied the grains' slide, the boundary's number of atoms and its repeat, at the crystal's composition. r²SCAN relaxed the lowest candidates, and this is the lowest of those that ended soundly, or the simplest that ties with it."}, "in_the_perfect_crystal": [{"form": "interstitial", "r²SCAN": {"nearest_site_of_the_clean_cell_A": 1.67, "guest_to_neighbours_A": {"Al": [1.81, 1.82], "Sc": [2.07, 2.07]}, "guest_Voronoi_volume_A3": 9.4, "largest_move_of_the_host_A": 0.14, "guest_Bader_charge_e": -1.11}}, {"form": "interstitial", "r²SCAN": {"nearest_site_of_the_clean_cell_A": 1.71, "guest_to_neighbours_A": {"Al": [1.84, 1.84, 1.85], "Sc": [1.92]}, "guest_Voronoi_volume_A3": 10.1, "largest_move_of_the_host_A": 0.13, "guest_Bader_charge_e": -1.16, "above_the_lowest_eV": 0.0}}], "at_the_boundary": [{"form": "interstitial, on the plane", "such_places_per_nm2": 1.81, "r²SCAN": {"nearest_site_of_the_clean_cell_A": 1.7, "guest_to_neighbours_A": {"Al": [1.74], "Sc": [1.85, 1.85]}, "guest_Voronoi_volume_A3": 12.2, "largest_move_of_the_host_A": 0.05, "guest_Bader_charge_e": -0.87, "segregation_energy_eV": -0.81}}, {"form": "interstitial, on the plane", "such_places_per_nm2": 1.81, "r²SCAN": {"nearest_site_of_the_clean_cell_A": 1.73, "guest_to_neighbours_A": {"Al": [1.9, 1.9], "Sc": [1.95, 1.95]}, "guest_Voronoi_volume_A3": 10.5, "largest_move_of_the_host_A": 0.17, "guest_Bader_charge_e": -1.08, "segregation_energy_eV": -0.75}}, {"form": "interstitial, on the plane", "such_places_per_nm2": 3.61, "r²SCAN": {"nearest_site_of_the_clean_cell_A": 1.74, "guest_to_neighbours_A": {"Al": [1.84], "Sc": [1.94, 1.94]}, "guest_Voronoi_volume_A3": 10.7, "largest_move_of_the_host_A": 0.09, "guest_Bader_charge_e": -0.94, "segregation_energy_eV": -0.7}}, {"form": "interstitial, 1.1 Å from the plane", "such_places_per_nm2": 3.61, "r²SCAN": {"nearest_site_of_the_clean_cell_A": 1.67, "guest_to_neighbours_A": {"Al": [1.79, 1.79], "Sc": [1.95]}, "guest_Voronoi_volume_A3": 10.6, "largest_move_of_the_host_A": 0.13, "guest_Bader_charge_e": -1.03, "segregation_energy_eV": -0.46}}, {"form": "interstitial, 1.2 Å from the plane", "such_places_per_nm2": 7.22, "r²SCAN": {"nearest_site_of_the_clean_cell_A": 1.67, "guest_to_neighbours_A": {"Al": [1.81, 1.85], "Sc": [2.06, 2.08]}, "guest_Voronoi_volume_A3": 10.6, "largest_move_of_the_host_A": 0.2, "guest_Bader_charge_e": -1.05, "segregation_energy_eV": -0.35}}, {"form": "interstitial, 1.4 Å from the plane", "such_places_per_nm2": 7.22, "r²SCAN": {"nearest_site_of_the_clean_cell_A": 1.6, "guest_to_neighbours_A": {"Al": [1.8, 1.88], "Sc": [2.06, 2.09]}, "guest_Voronoi_volume_A3": 9.9, "largest_move_of_the_host_A": 0.2, "guest_Bader_charge_e": -1.05, "segregation_energy_eV": -0.32}}], "lowest_form": {"segregation_energy_eV": {"r²SCAN": -0.81, "PBEsol": -0.67, "RPBE": -0.73}, "agreement": "The methods agree on the sign. In r²SCAN, PBEsol and RPBE the boundary binds the guest. They span 0.14 eV, or 17% of the largest."}, "cohesion": {"method": "The cell is parted at the weakest cut that was found for the clean boundary (others may be as weak) by 13 Å of vacuum, with a dipole correction, and relaxed. The change in the work of separation is the guest's energy on the faces less that in its lowest form at the boundary (Rice and Wang's measure), so a positive one strengthens it and a negative one embrittles it. This is ideal brittle parting, with no plasticity, and it matters only as far as the guest gathers there. r²SCAN relaxed 7 of the potential's forms on the faces.", "lab_check": "Too few measurements could be compared to pass or fail our changes to cohesion in conducting compounds. r²SCAN had the right sign for 0 of 2 guests that mechanical tests find to strengthen NiAl's boundaries, or for 2 of 2 with the guest left where the cut finds it. No other compound was checked.", "with_the_guest_in_its_lowest_form_on_or_just_under_either_face": {"form": "added, 1.2 Å beyond the outermost plane of a face that ends in Al and Sc", "r²SCAN": {"guest_to_neighbours_A": {"Al": [1.81, 1.81]}, "largest_move_of_the_host_A": 0.18, "guest_Bader_charge_e": -0.88, "change_in_work_function_eV": 0.04, "segregation_energy_eV": -1.2}, "change_in_work_of_separation_eV_per_guest": {"r²SCAN": -0.39, "PBEsol": -0.37, "RPBE": -0.41}, "at_this_coverage": {"r²SCAN": {"J_m2": -0.06, "percent_of_the_clean_work": -2.2}}, "agreement": "The methods agree on the sign. In r²SCAN, PBEsol and RPBE it lowers the work of separation of the boundary. They span 0.04 eV, or 10% of the largest."}, "with_the_guest_left_where_that_cut_finds_it": {"form": "added, 1.1 Å beyond the outermost plane of a face that ends in Al and Sc", "r²SCAN": {"guest_to_neighbours_A": {"Al": [1.7], "Sc": [2.04]}, "largest_move_of_the_host_A": 0.08, "guest_Bader_charge_e": -0.8, "change_in_work_function_eV": 0.02, "segregation_energy_eV": -1.06}, "change_in_work_of_separation_eV_per_guest": {"r²SCAN": -0.25, "PBEsol": -0.23, "RPBE": -0.3}, "at_this_coverage": {"r²SCAN": {"J_m2": -0.04, "percent_of_the_clean_work": -1.4}}, "agreement": "The methods agree on the sign. In r²SCAN, PBEsol and RPBE it lowers the work of this parting, which isn't the easiest. They span 0.07 eV, or 23% of the largest."}}, "structure": {"about": "The lowest form at the boundary, relaxed in r²SCAN, in Å, from the guest outwards. The boundary is normal to z.", "cell": [[11.559, 0.0, 0.0], [-2.89, 9.584, 0.0], [0.0, 0.0, 27.679]], "atoms": "H 0.00 0.00 0.00; Al -0.31 1.71 0.00; Sc -0.29 -1.03 1.51; Sc -0.29 -1.03 -1.51; Al 1.17 1.20 2.56; Al 1.17 1.20 -2.56; Sc 2.63 1.58 0.00; Al 2.62 -1.01 1.39; Al 2.62 -1.01 -1.39; Al -1.73 1.20 2.55; Al -1.73 1.20 -2.55; Al 1.20 -3.17 0.00; Sc -3.20 1.57 0.00; Al -3.18 -1.01 -1.39; Al -3.18 -1.01 1.38; Al -1.76 -3.18 0.00; Al 1.15 3.82 1.35; Al 1.16 3.82 -1.36; Al 1.18 -1.46 3.87; Al 1.18 -1.46 -3.88; Al -1.73 3.82 1.35; Al -1.73 3.82 -1.35; Al -1.75 -1.46 -3.87; Al -1.75 -1.46 3.87; Al -0.29 -3.68 2.57; Al -0.28 -3.68 -2.57; Al 4.05 1.20 2.56; Al 4.05 1.20 -2.56; Al -0.28 3.33 3.81; Al -0.28 3.33 -3.81; Sc -0.28 0.72 5.05; Sc -0.28 0.72 -5.05; Al 4.02 -3.17 0.00; Sc 2.60 -3.61 2.61; Sc 2.61 -3.61 -2.62; Al -4.61 1.20 2.56; Al -4.61 1.20 -2.56; Sc -3.17 -3.61 2.62; Sc -3.17 -3.61 -2.62; Al -4.58 -3.18 0.00; Sc 2.61 3.34 3.83; Sc 2.61 3.34 -3.84; Al 2.61 0.72 5.06; Al 2.61 0.72 -5.06; Al 4.06 3.82 1.35; Al 4.06 3.82 -1.36; Al 4.05 -1.46 3.86; Al 4.05 -1.46 -3.86; Sc 5.50 -1.00 1.47; Sc 5.50 -1.00 -1.47; Sc -3.17 3.33 3.84; Sc -3.17 3.33 -3.84; Al -3.18 0.72 5.06; Al -3.17 0.72 -5.06; Al -4.63 3.82 -1.36; Al -4.63 3.82 1.36; Al -4.62 -1.46 -3.86; Al -4.62 -1.46 3.86; Al -6.06 1.69 0.00; Al -0.28 -1.89 6.32; Al -0.28 -1.89 -6.32; Al 1.16 -4.08 5.07; Al 1.16 -4.08 -5.07; Al -1.73 -4.08 5.07; Al -1.73 -4.08 -5.08; Al 1.16 2.89 6.31; Al 1.16 2.89 -6.31; Al 5.50 -3.66 2.56; Al 5.50 -3.66 -2.56; Sc 2.61 -1.90 6.31; Sc 2.61 -1.90 -6.31; Al -1.73 2.89 6.31; Al -1.73 2.89 -6.31; Sc -3.18 -1.90 6.31; Sc -3.17 -1.90 -6.31; Sc 5.50 0.72 5.05; Sc 5.50 0.73 -5.05; Al 1.16 0.29 7.54; Al 1.16 0.29 -7.54; Al 4.05 -4.07 5.07; Al 4.06 -4.07 -5.07; Al -1.73 0.29 7.54; Al -1.72 0.29 -7.54; Al -6.06 3.34 3.81; Al -6.06 3.34 -3.81; Al 4.05 2.89 6.31; Al 4.06 2.89 -6.31; Al -4.62 2.89 6.31; Al -4.62 2.89 -6.31; Al 4.05 0.29 7.54; Al 4.06 0.29 -7.54; Al 5.50 -1.89 6.32; Al 5.50 -1.89 -6.32; Sc -0.28 -4.51 7.54; Sc -0.28 -4.51 -7.54; Al -4.62 0.29 7.54; Al -4.62 0.29 -7.54; Sc -0.28 2.45 8.80; Sc -0.28 2.45 -8.80; Al 1.17 -2.33 8.77; Al 1.17 -2.33 -8.78; Al 2.61 -4.52 7.53; Al 2.61 -4.52 -7.53; Al -1.73 -2.33 8.78; Al -1.73 -2.33 -8.78; Al -3.17 -4.52 7.53; Al -3.17 -4.52 -7.53; Al 2.61 2.46 8.79; Al 2.61 2.46 -8.79; Al 6.94 -4.07 5.07; Al 6.94 -4.07 -5.07; Al -3.17 2.46 8.79; Al -3.17 2.46 -8.79; Al 4.05 -2.33 8.77; Al 4.05 -2.33 -8.77; Al -0.28 -0.16 10.03; Al -0.28 -0.16 -10.03; Al -4.61 -2.33 8.77; Al -4.61 -2.33 -8.78; Sc 2.61 -0.16 10.01; Sc 2.61 -0.16 -10.01; Sc 5.50 -4.51 7.54; Sc 5.50 -4.51 -7.54; Sc -3.17 -0.16 -10.01; Sc -3.17 -0.16 10.01; Sc -6.06 2.46 8.80; Sc -6.06 2.46 -8.80; Al 1.17 4.64 9.99; Al 1.17 4.64 -9.99; Al -1.73 4.64 9.99; Al -1.73 4.64 -9.99; Al 5.50 -0.16 10.03; Al 5.50 -0.16 -10.03; Al 1.17 1.98 11.29; Al 1.17 1.98 -11.29; Sc -0.28 -2.80 11.23; Sc -0.28 -2.80 -11.23; Al -1.74 1.98 11.29; Al -1.73 1.98 -11.29; Al 4.05 4.64 9.99; Al 4.05 4.64 -9.99; Al 2.61 -2.74 -11.28; Al 2.61 -2.74 11.28; Al -4.61 4.64 9.99; Al -4.61 4.64 -9.99; Al -3.17 -2.74 -11.28; Al -3.17 -2.74 11.28; Al 4.04 1.98 11.29; Al 4.05 1.98 -11.29; Al -4.61 1.98 11.29; Al -4.61 1.98 -11.29; Al 1.15 -0.63 -12.49; Al 1.15 -0.63 12.49; Al -1.72 -0.63 -12.49; Al -1.72 -0.63 12.49; Sc 5.50 -2.79 -11.23; Sc 5.50 -2.80 11.23; Sc -0.28 4.19 -12.37; Sc -0.28 4.19 12.37; Al 4.06 -0.63 -12.49; Al 4.06 -0.63 12.49; Al -4.63 -0.63 -12.49; Al -4.63 -0.63 12.49; Al 2.61 4.20 -12.45; Al 2.61 4.20 12.45; Al -3.17 4.20 -12.45; Al -3.17 4.20 12.45; Al -0.28 1.50 -13.84; Sc 2.61 1.63 -13.84; Al 1.13 -3.23 -13.84; Sc -3.17 1.63 -13.84; Al -1.69 -3.23 -13.84; Sc -6.06 4.19 12.37; Sc -6.06 4.19 -12.37; Al 4.09 -3.23 -13.84; Al -4.65 -3.23 -13.84; Al -6.06 1.50 -13.84"}, "run_times": ["relaxations with the learned potential PET-MAD, which propose the guest's sites, 3 runs (108 to 176 atoms): 119 to 476 s each on 16 vCPUs (AMD EPYC).", "r²SCAN relaxation, 21 runs (108 to 177 atoms): 79 to 712 s each on 8 vCPUs (AMD EPYC, Intel Xeon).", "r²SCAN single point, with a search for lower electronic states, in the DFT code, 3 runs (108 to 109 atoms): 247 to 416 s each on 8 vCPUs (AMD EPYC).", "PBEsol stresses of the perfect crystal, for its lattice, in the DFT code (4 atoms): 5 s on 16 vCPUs (AMD EPYC).", "PBEsol single point, with a search for lower electronic states, in the DFT code, 2 runs (108 to 109 atoms): 119 to 137 s each on 8 vCPUs (AMD EPYC).", "RPBE stresses of the perfect crystal, for its lattice, in the DFT code (4 atoms): 5 s on 16 vCPUs (AMD EPYC).", "RPBE single point, with a search for lower electronic states, in the DFT code, 2 runs (108 to 109 atoms): 141 to 166 s each on 8 vCPUs (AMD EPYC).", "r²SCAN single point, with a search for lower electronic states, in the DFT code (176 atoms): 1,468 s on 16 vCPUs (AMD EPYC).", "r²SCAN single point, with a search for lower electronic states, in the DFT code, 10 runs (176 to 177 atoms): 47 to 74 s each on one H200.", "PBEsol single point, with a search for lower electronic states, in the DFT code (177 atoms): 496 s on 16 vCPUs (Intel Xeon).", "PBEsol single point, with a search for lower electronic states, in the DFT code, 4 runs (176 to 177 atoms): 29 to 35 s each on one H200.", "RPBE single point, with a search for lower electronic states, in the DFT code, 4 runs (176 to 177 atoms): 31 to 33 s each on one H200.", "RPBE single point, with a search for lower electronic states, in the DFT code (176 atoms): 616 s on 16 vCPUs (AMD EPYC)."]}